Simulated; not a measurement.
{"formula": "Cu12Sb4S13", "space_group": "I-43m", "property": "relaxed structure and ground state", "method": {"name": "r²SCAN", "program": "ABINIT 10.8.3", "in_general": "The crystal is relaxed with density functional theory in ABINIT, a plane-wave PAW code, using r²SCAN, a meta-GGA functional, with spin. DFT starts from a learned potential's guess (PET-MAD or PET-OMat) where that lies near the starting structure, and from the starting structure too where the guess goes far. A few collinear magnetic orders are tried wherever a moment survives, and the relaxation keeps the starting symmetry unless such an order lowers it. All this is at 0 K, for perfectly ordered crystals, without zero-point energy, spin–orbit coupling, a Hubbard U or long-range dispersion forces. ABINIT's PAW files are the JTH set, which was made with PBE."}, "structure": {"cell": {"a": 10.313}, "sites": [["Cu", "12d", 0.25, 0.5, 0], ["Cu", "12e", 0.2222, 0, 0], ["Sb", "8c", 0.2284, 0.2284, 0.2284], ["S", "2a", 0, 0, 0], ["S", "24g", 0.1165, 0.1165, 0.6352]], "relaxed_in": "r²SCAN", "starting_structure": "a measured one from the Crystallography Open Database", "before_relaxation": {"space_group": "I-43m", "cell": {"a": 10.329}, "sites": [["Cu", "12d", 0.25, 0.5, 0], ["Cu", "12e", 0.2178, 0, 0], ["Sb", "8c", 0.2313, 0.2313, 0.2313], ["S", "2a", 0, 0, 0], ["S", "24g", 0.116, 0.116, 0.6369]]}}, "values": {"volume_Å3_per_atom": 18.91, "density_g_per_cm3": 5.05, "formation_energy_eV_per_atom": -0.311, "band_gap_eV": 0.0, "magnetic_order": "none"}, "measured": ["Measured at 295 K: a = 10.329 Å (Pfitzner et al., Acta Crystallographica B, 1997; COD 2101864). The relaxed volume is 0.5% smaller. In the measured cell, the relaxed fractional coordinates put every atom within 0.06 Å of its measured place."], "notes_on_the_results": {"notes": ["Relaxed Cu₁₂Sb₄S₁₃: space group I-43m, 29 atoms in the primitive cell, 18.91 Å³ per atom, 5.05 g/cm³", "Neighbours: Cu1 has 4 S at 2.30 Å [CuS₄ tetrahedron]. Cu2 has 3 S (2 at 2.25 and 1 at 2.29 Å) [distorted CuS₃ trigonal plane]. Sb has 3 S at 2.46 Å [SbS₃ trigonal pyramid]. S1 has 6 Cu at 2.29 Å. S2 has 3 Cu (1 at 2.25 and 2 at 2.30 Å) and 1 Sb at 2.46 Å. The shortest Cu–Cu distance is 3.24 Å and Cu–Sb 3.33 Å.", "Formation energy: −0.311 eV per atom, from fcc Cu (space group Fm-3m), rhombohedral Sb (space group R-3m) and orthorhombic S₈ (space group Fddd).", "Magnetism: no moments. Weak ones appear on a coarse mesh of k-points, but not on the finest.", "Band gap (r²SCAN): none, so it is a metal. Its Fermi level lies less than 0.1 eV below a gap of about 1.4 eV, with 2 holes between them for every 29 atoms. The density of states at the Fermi level, averaged over about 0.1 eV, is 0.89 per eV per atom."]}, "run_times": {"this_calculation": ["ABINIT, r²SCAN single point, 18 runs: from 10 min (29 atoms, 2×2×2 k-mesh, spin-polarised, light settings) to 6.6 h (29 atoms, 4×4×4 k-mesh, spin-polarised, light settings) on 16 vCPUs, summing to 28 h.", "The learned potential PET-OMat, finite-difference Hessian to precondition DFT's relaxation (29 atoms): 8 s on 4 vCPUs (Intel Xeon).", "ABINIT, r²SCAN relaxation (29 atoms, 32 k-points, spin-polarised, 4 steps): 2.5 h on 16 vCPUs (AMD EPYC).", "ABINIT, r²SCAN single point, with its SCF unconverged, 2 runs (29 atoms, 3×3×3 k-mesh, spin-polarised, light settings): 3.8 to 5.1 h each on 16 vCPUs.", "ABINIT, check of an input that wasn't run, unfinished: 2 s on 16 vCPUs (Intel Xeon).", "ABINIT, r²SCAN single point, unfinished (29 atoms, 5×5×5 k-mesh, spin-polarised): 8.0 h on 16 vCPUs (AMD EPYC).", "ABINIT, r²SCAN single point with band energies (29 atoms, 5×5×5 k-mesh, bands at 19 k-points): 28 min on 16 vCPUs (AMD EPYC).", "Together these used 763 vCPU-hours."]}}